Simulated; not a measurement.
{"formula": "K2TlTaTe4", "space_group": "I-4", "property": "spin–orbit splittings at the band edges", "method": {"name": "r²SCAN with spin–orbit coupling", "program": "dft", "known_error": "In our tests on 11 semiconductors with no atom heavier than tellurium, r²SCAN's split-off energies were typically 5% under the measured ones (in Carrier and Wei, arXiv:cond-mat/0403409), while its gaps are usually too narrow, and its spin splittings have had only one test against measurement (Sakano et al., arXiv:1205.3005)."}, "notes": ["The bands, and so the gap, were made self-consistent with spin–orbit coupling, with no atom moved.", "Coordinates of k are in the reciprocal axes of the conventional cell.", "The remaining notes are on the crystal's structure and ground state.", "The gap in r²SCAN+rVV10 is typically 20 to 30% too narrow, by our tests."], "values": {"r²SCAN_gap_without_the_coupling_eV": 1.27, "r²SCAN_gap_with_the_coupling_eV": 1.19, "valence_top_at": "near k = (0.17, 0.25, 0)", "conduction_bottom_at": "zone-boundary point k = (1, 0, 0)", "valence_spin_splitting_meV": 98, "conduction_spin_splitting_meV": 0, "conduction_spin_splitting_coefficient_α_eV_Å": 0.14}, "structure": {"cell": {"a": 8.805, "c": 8.564}, "sites": [["K", "2a", 0, 0, 0], ["K", "2c", 0, 0.5, 0.25], ["Tl", "2b", 0, 0, 0.5], ["Ta", "2d", 0, 0.5, 0.75], ["Te", "8g", 0.1706, 0.3196, 0.5828]], "relaxed_in": "r²SCAN+rVV10", "starting_structure": "a calculated one from the Alexandria database"}, "ground_state": {"method": "r²SCAN+rVV10", "program": "dft", "energy_above_hull_meV_per_atom": 109, "magnetic_order": "none"}, "notes_on_the_results": {"notes": ["Without the coupling, neither edge is a threefold level that lies clear of the other bands, so no split-off energy is given.", "Spins at the valence edge: the band's two branches lie 98 meV apart. The edge is a valley away from the k-points at which time reversal makes them meet, so it has no linear coefficient. Of such points the band comes nearest to the edge at Γ, 49 meV lower, near which its branches part by 2αk, with α of 0.30 eV Å across [0 0 1] and next to nothing along it.", "Spins at the conduction edge: the band's two branches lie within 1 meV of each other. Near the zone-boundary point k = (1, 0, 0) they part by 2αk, with a linear coefficient α of 0.14 eV Å across [0 0 1] and next to nothing along it. The spins turn the opposite way to k as k goes round the point, in Dresselhaus's pattern. Their component along any one axis makes up at most 50% of their squared length, with each direction of k weighted by its splitting squared. Rashba's pattern makes up 0% of the spins' squared length, with the same weights."]}, "run_times": {"this_property": ["r²SCAN single point, 2 runs (8 atoms): 5 s (3×3×3 k-mesh) and 10 s (108 k-points) on 4 vCPUs (AMD EPYC).", "r²SCAN single point with band energies, 2 runs (8 atoms, 3×3×3 k-mesh): 12 s (bands at 6 k-points) and 42 s (bands at 44 k-points) on 4 vCPUs (Intel Xeon).", "r²SCAN+SOC single point with band energies (8 atoms, 3×3×3 k-mesh, with a search for the band edges over many further k-points): 57 s on 16 vCPUs (Intel Xeon).", "Together these used 20 vCPU-minutes."]}}